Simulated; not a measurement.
{"formula": "Sr3WN4", "space_group": "Pmn2_1", "property": "dielectric response", "method": {"name": "r²SCAN perturbation theory, at 0 K", "program": "dft", "known_error": "In our tests against measurements, in r²SCAN, electronic permittivities under 5, in transition metals' compounds, were typically 10% off (4 crystals), and static ones under 20 were 4% off (85, mostly measured at room temperature)."}, "notes": ["The indices and the reflectance, at normal incidence, hold well below the gap and above the vibrations, and the polarisability is by Clausius and Mossotti's relation. A single permittivity is a mean over directions, and the single index and the reflectance follow from the mean electronic permittivity. The principal indices are listed lowest first, and the birefringence is their spread.", "Tensors have x along a and y in the plane of a and b, and a Born tensor is that of the atom at its site's listed position, with a row for each direction of the field. An element's sites are numbered in the structure's order.", "The listed frequencies are harmonic, at Γ and transverse, with each degenerate set given once. Stability away from Γ wasn't calculated.", "The static permittivity is for a cell that keeps its shape, so it leaves out any part from a piezoelectric strain.", "The values leave out spin–orbit coupling.", "The remaining notes are on the crystal's structure and ground state.", "The gap in r²SCAN is typically 20 to 30% too narrow, by our tests."], "caution": "The crystal's structure or ground state is in some doubt; see the notes after the results.", "structure": {"cell": {"a": 7.922, "b": 6.885, "c": 5.69}, "sites": [["Sr", "2a", 0, 0.1437, 0], ["Sr", "4b", 0.2433, 0.3255, 0.4989], ["W", "2a", 0, 0.821, 0.4662], ["N", "2a", 0, 0.0878, 0.5459], ["N", "2a", 0, 0.8161, 0.142], ["N", "4b", 0.2023, 0.692, 0.5525]], "relaxed_in": "r²SCAN", "starting_structure": "a calculated one from the Open Quantum Materials Database"}, "values": {"static_permittivity": 10.1, "electronic_permittivity": 4.61, "ionic_permittivity": 5.48, "refractive_index": 2.15, "principal_refractive_indices": [2.134, 2.153, 2.156], "birefringence": 0.022, "reflectance_below_the_gap": 0.133, "electronic_polarisability_Å3_per_formula_unit": 20.2, "static_permittivity_tensor": [[9.66, 0, 0], [0, 8.89, 0], [0, 0, 11.7]], "electronic_permittivity_tensor": [[4.63, 0, 0], [0, 4.55, 0], [0, 0, 4.65]], "born_charges_e": [{"site": "Sr1", "mean": 2.38, "tensor": [[2.6, 0, 0], [0, 2.05, -0.08], [0, -0.44, 2.49]]}, {"site": "Sr2", "mean": 2.33, "tensor": [[2.17, -0.32, 0], [0.11, 2.49, -0.04], [0.33, -0.2, 2.34]]}, {"site": "W", "mean": 3.01, "tensor": [[3.34, 0, 0], [0, 2.81, 0.02], [0, -0.01, 2.86]]}, {"site": "N1", "mean": -2.45, "tensor": [[-1.58, 0, 0], [0, -3.88, -0.48], [0, -0.77, -1.88]]}, {"site": "N2", "mean": -2.49, "tensor": [[-1.76, 0, 0], [0, -1.41, -0.01], [0, 0.04, -4.3]]}, {"site": "N3", "mean": -2.55, "tensor": [[-3.47, 1.15, -0.61], [0.9, -2.27, 0.24], [-0.77, 0.41, -1.92]]}], "infrared_active_frequencies_cm-1": [94, 102, 104, 105, 108, 136, 139, 142, 146, 151, 162, 162, 179, 187, 199, 204, 268, 275, 283, 329, 359, 385, 395, 403, 411, 466, 472, 495, 656, 665, 706, 708, 743, 881, 882], "permittivity_that_each_adds": [0.0, 0.01, 0.0, 0.0, 0.06, 0.03, 1.07, 0.23, 0.36, 0.01, 0.73, 0.02, 0.69, 0.06, 0.22, 0.04, 0.01, 0.01, 0.0, 0.01, 0.26, 0.01, 0.01, 0.08, 0.21, 0.03, 0.0, 0.11, 0.49, 0.0, 0.34, 0.36, 0.01, 0.01, 0.0], "other_optical_frequencies_cm-1": [62, 88, 114, 130, 170, 270, 298, 410, 500, 708], "highest_polar_longitudinal_frequency_cm-1": 886}, "ground_state": {"method": "r²SCAN", "program": "dft", "energy_above_hull_meV_per_atom": 49, "magnetic_order": "none"}, "notes_on_the_results": {"notes": ["Of the 5.48 that the ions add to the mean permittivity, 1.07 comes from the vibration at 139 cm⁻¹ (kinetic energy 68% Sr and 25% W), 0.73 from that at 162 cm⁻¹ (51% Sr, 34% W and 15% N) and 0.69 from that at 179 cm⁻¹ (52% Sr and 42% W). The polar vibrations' mean frequency, weighted by what each adds and taken over inverse squares, is 189 cm⁻¹.", "The lowest optical vibration's kinetic energy is 64% Sr, 22% W and 14% N, and the highest one's 99% N.", "The remaining notes are on the crystal's structure and ground state.", "The crystal lies 49 meV per atom above another structure of this formula, one built by analogy with a form of Sr₃MoN₄, in space group C2/c."]}, "run_times": {"this_property": ["r²SCAN DFPT Γ-point phonons, permittivity and Born charges with their ground state (16 atoms, 48 k-points, further k-points of its own for the field's response): 57 s on 16 vCPUs (AMD EPYC)."]}}